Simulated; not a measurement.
{"what": "the Al 2p and O 1s XPS lines at a defect", "defect": "a vacancy of O", "place": "5.4 Å into the amorphous Al₂O₃ from interface 2, β-Ga₂O₃(-201) over amorphous Al₂O₃", "stack": "amorphous Al₂O₃ on β-Ga₂O₃(-201)", "series": ["XPS lines: the O vacancy in a stack of amorphous Al₂O₃ on β-Ga₂O₃(-201), by its depth at interface 2, β-Ga₂O₃(-201) over amorphous Al₂O₃"], "model": "The clean cell has 270 atoms and is 10.6 × 10.6 Å in the plane. It repeats 14 Å of β-Ga₂O₃ and 11 Å of amorphous Al₂O₃, with no vacuum. The periodic stack has 14 Å of β-Ga₂O₃(-201), at its own lattice, and 11 Å of amorphous Al₂O₃, with two abrupt interfaces and no hydrogen. The glass was melted and quenched between the crystal's faces, with springs to keep the crystal whole, on the learned potential NEP89, and then annealed on the learned potential PET-MAD, while a restraint kept the layers from polarising along the normal. This one was chosen from 8 that r²SCAN relaxed, by their energies, gaps, built-in fields and odd coordinations. r²SCAN aged it by keeping whichever of 350 local disturbances lowered it, and relaxed its atoms and its period. It keeps a mean in-plane tension of 4 GPa, the interfaces' own included. It is one model of many possible local structures. The Al₂O₃ has partly ordered, following the crystal, with its O in five planes, so it is no true glass, though its band edges are taken as the glass's.", "method": "XPS binding energies by ΔSCF in VASP 6.6.1, with plane waves to 420 eV and PAW potentials, in the screened hybrid HSE06, the meta-GGA r²SCAN and the GGA PBEsol, each self-consistent. A binding energy is the total energy with one core electron taken from one atom, less the ground state's, with the atoms held. The valence electrons relax about the hole. The hole is spherical and has no spin, and the other core electrons are frozen, so there are no multiplets, spin–orbit splittings, satellites or widths. The structures were relaxed beforehand in our DFT code's HSE06. The runs have the one k-point (¼, ¼, ¼). The electron leaves the cell, and the hole's periodic images are removed by this study's own solution of Komsa and Pasquarello's model, with the layers' calculated optical permittivities. That leaves a lone hole at its nearest interface, with the thick layer on each side going on for ever, and with any layer of under 8.5 Å between them as it is. No layer has free carriers. The defect has the lowest form that a search found near its site, from starts that were built by rule or proposed by learned potentials. It's named as it was built, and its bonds show what it became. Only a few of the added and near atoms have a hole. Most near ones were picked for a bond to an added atom or for the largest change of their potential in our DFT code, so they aren't typical. Each charge has the spin that a search for lower electronic states found in our DFT code, and keeps it with the hole. Of the charges that stayed at the defect, those given are up to three that HSE06 has lowest as the Fermi level crosses the upper half of the gap of β-Ga₂O₃, with the one at its top, and the neutral one of a bare O vacancy. None under −4 was tried, and those over +4 only for some impurities and added protons. The defect's own images are removed by that model too, with static permittivities, and its cell is lined up with the clean stack at the far atoms. The PAW files are Al_GW, Ga_d and O. VASP's warning from BRMIX comes once, as a charged cell's run starts from neutral atoms' densities, and is harmless there. Where mixing didn't settle, a run went on by direct minimisation, and any error from FEXCP is that first try's.", "known_errors": "Against measurements, this study's HSE06 values (r²SCAN's at metals) were off on average by 0.32 eV (28.4%) in 55 shifts of atoms at interfaces or defects (with the right sign in 50 of the 51 of 0.3 eV or more), 0.33 eV (12.1%) in 16 shifts between layers (with the right sign in 16 of the 16 of 0.3 eV or more) and 0.42 eV (42% of a typical shift of 1 eV) in 38 lines counted from another element's or from a metal's Fermi level. Our marks are 25% with nine right signs in ten for each of the first two groups, and 0.5 eV for the third. By those, the first misses. Without GeO₂'s values, whose miss led us to change Ge's PAW file, the first group was 0.29 eV (26.6%) off, and the first misses. 49 more measured values have no calculated one. A measured peak's assignment to a bonding is itself often inferred, and some were measured on another shell, as Ga's and Ge's 3d. Of the shifts in the first two groups, O's 12 were 0.50 eV (32.1%) off. As a test of the frozen core, HSE06's shifts between gas molecules were set against all-electron ΔSCF in PySCF: Al 2p was, on average over 2 shifts, 0.15 eV (12%) off; O 1s was, on average over 15 shifts, 0.02 eV (1%) off. In r²SCAN, a cell of twice the area moved six shifts in three clean stacks by up to 0.04 eV (4% of a shift of 1 eV), and a 4 × 4 mesh of k-points by up to 0.01. A shift between two layers includes this model's interface dipole. Its error can only be judged from the band offsets, which have the functional's own error too. In our DFT code's HSE06 its barrier for holes from β-Ga₂O₃ into amorphous Al₂O₃, as a mean over its interfaces, is 0.77 eV (14% of the latter layer's calculated gap) under the median of 3 laboratories' measurements, which span 0.8 eV. Over this study's defects the size checks average 0.02, 0.03 and 0.07 eV at charges 0, ±1 and ±2 (about 9, 3 and 6% of the initial-state changes), though far-reaching forms have none. At ±3 and ±4, where few have one, the correction for the defect's images averages 0.4 eV (25%). No higher charge has one, so those are the least sure. ", "notes": ["With the defect in charge +2, Al177 lies 1.7 Å from its own site in the clean stack; 7 bonds beyond the defect's own atoms have formed or broken, so the changes include a rearrangement of the stack."], "conventions": "A shift is positive where the binding energy is higher, and counts from a layer's mean line in the clean stack: Al 2p from that of the amorphous Al₂O₃ and O 1s from that of the β-Ga₂O₃. A mean line is that of the layer's regular inner atoms, with their mean initial state and the mean screening of up to three of them. A shift's initial-state part is that of the core's Kohn–Sham level in the ground state, and its final-state part is the rest, which comes from how the hole is screened. Each binding energy is calculated as a difference from the same line in a gas, and put on an absolute scale by the measured Al 2p at 79.33 eV in Al(C₅H₇O₂)₃ (as given in Schaaf, Lawrence Berkeley Laboratory preprint LBL-4176, 1975, on an old scale that is probably about 0.2 eV low) and O 1s at 539.9 eV in H₂O (as given in Huang, J. Chem. Theory Comput., 20, 7990, 2024). A shift uses no measured value. The valence edge of β-Ga₂O₃ is its bulk's, at the layer's middle in the clean stack, in each functional's own bands, and a crystal's includes spin–orbit coupling. Its distance from this cell's last filled level is our DFT code's, with r²SCAN's for PBEsol. A measurement from the Fermi level is higher by that level's height over the edge. An IAO charge is an atom's charge in our DFT code's intrinsic atomic orbitals, in HSE06, without the hole. Atoms keep their numbers in the clean stack. A depth counts from the plane that divides two layers, which an interface's own atoms can lie on either side of. Interface 1 is β-Ga₂O₃(-201) under amorphous Al₂O₃. Interface 2 is β-Ga₂O₃(-201) over amorphous Al₂O₃. Added atoms follow the last. A change is an atom's binding energy with the defect, less its own in the clean stack. Places in Å count from the defect's centre, with z across the layers. In the model of the images the defect is three Gaussian charges of either sign, at that centre and 4 Å above and below it, which add up to its own and are fitted to the far atoms' levels.", "mean_lines_of_the_clean_stack": [{"line": "O 1s", "layer": "β-Ga₂O₃", "inner_atoms": 60, "of_which_a_hole_counts_in_the_mean": 3, "shift_eV": "the zero", "O 1s binding energy from the valence edge of β-Ga₂O₃, eV": {"HSE06": 527.69, "r²SCAN": 528.56, "PBEsol": 528.88}, "standard_deviation_of_their_initial_state_shifts_in_PBEsol_eV": 0.21, "slope_of_the_layer's_initial_state_shifts_along_z_in_PBEsol_eV_per_nm": -0.03, "part of the line that is screening by the other layers, in the continuum model, eV": 0.02}, {"line": "Al 2p", "layer": "amorphous Al₂O₃", "inner_atoms": 19, "of_which_a_hole_counts_in_the_mean": 3, "shift_eV": "the zero", "Al 2p binding energy from the valence edge of β-Ga₂O₃, eV": {"HSE06": 71.38, "r²SCAN": 72.24, "PBEsol": 72.47}, "standard_deviation_of_their_initial_state_shifts_in_PBEsol_eV": 0.25, "slope_of_the_layer's_initial_state_shifts_along_z_in_PBEsol_eV_per_nm": -0.06, "part of the line that is screening by the other layers, in the continuum model, eV": -0.04}, {"line": "O 1s", "layer": "amorphous Al₂O₃", "inner_atoms": 42, "of_which_a_hole_counts_in_the_mean": 3, "shift_eV": {"HSE06": 0.06, "r²SCAN": 0.11, "PBEsol": 0.1}, "O 1s binding energy from the valence edge of β-Ga₂O₃, eV": {"HSE06": 527.76, "r²SCAN": 528.67, "PBEsol": 528.99}, "standard_deviation_of_their_initial_state_shifts_in_PBEsol_eV": 0.45, "slope_of_the_layer's_initial_state_shifts_along_z_in_PBEsol_eV_per_nm": -0.06, "part of the line that is screening by the other layers, in the continuum model, eV": -0.04}], "the_same_atoms_in_the_clean_stack": [{"atom": "Al177", "place": "4.6 Å into the amorphous Al₂O₃ from interface 2", "bonds_angstrom": {"O206": 1.723, "O222": 1.756, "O205": 1.77, "O227": 1.823}, "iao_charge": 1.36, "Al 2p shift, eV": {"HSE06": 0.12, "r²SCAN": 0.1, "PBEsol": 0.12}, "parts_of_PBEsol's_shift_eV": {"initial_state": 0.1, "final_state": 0.02}}, {"atom": "O231", "place": "3.4 Å into the amorphous Al₂O₃ from interface 1", "bonds_angstrom": {"Al163": 1.746, "Al165": 1.755, "Al162": 1.971}, "bond_angles_degrees": [99, 119, 137], "iao_charge": -0.89, "O 1s shift, eV": {"HSE06": -0.12, "r²SCAN": -0.08, "PBEsol": -0.1}, "parts_of_PBEsol's_shift_eV": {"initial_state": -1.07, "final_state": 0.97}}, {"atom": "O206", "place": "3.4 Å into the amorphous Al₂O₃ from interface 2", "bonds_angstrom": {"Al177": 1.723, "Al160": 1.733, "Al174": 2.016}, "bond_angles_degrees": [92, 125, 133], "iao_charge": -0.91, "O 1s shift, eV": {"HSE06": -0.06, "r²SCAN": -0.02, "PBEsol": -0.02}, "parts_of_PBEsol's_shift_eV": {"initial_state": -1.08, "final_state": 1.06}}, {"atom": "O262", "place": "3.7 Å into the amorphous Al₂O₃ from interface 1", "bonds_angstrom": {"Al155": 1.767, "Al196": 1.912, "Al162": 1.927}, "bond_angles_degrees": [92, 127, 136], "iao_charge": -0.89, "O 1s shift, eV": {"HSE06": -0.03, "r²SCAN": 0.0, "PBEsol": 0.0}, "parts_of_PBEsol's_shift_eV": {"initial_state": -0.78, "final_state": 0.78}}], "with_the_defect": [{"charge": "+2", "net_spin_moment_mu_B": 0, "Fermi levels at which our DFT code's HSE06 has it lowest of the charges that stayed at the defect, in eV over the valence edge of β-Ga₂O₃ where that layer comes nearest, in a gap of 4.19 eV": [0.0, 4.19], "place": "5.4 Å into the amorphous Al₂O₃ from interface 2", "new_bonds_angstrom": {"Al155–O231": 1.84, "Al164–O262": 1.9, "Al177–O213": 1.79, "Al186–O248": 1.89}, "broken_bonds_angstrom": {"Al162–O231": 2.88, "Al173–O248": 2.69, "Al174–O213": 2.76, "Al176–O237": 2.31, "Al191–O263": 2.87, "Al196–O262": 3.54}, "atoms_with_a_hole": [{"atom": "Al177", "which": "3.5 Å from the defect's centre", "place": "3.7 Å into the amorphous Al₂O₃ from interface 2", "bonds_angstrom": {"O205": 1.743, "O227": 1.75, "O206": 1.753, "O213": 1.791}, "iao_charge": 1.34, "Al 2p shift, eV": {"HSE06": 0.59, "r²SCAN": 0.58, "PBEsol": 0.55}, "parts_of_PBEsol's_shift_eV": {"initial_state": 0.56, "final_state": -0.01}, "change_eV": {"HSE06": 0.47, "r²SCAN": 0.48, "PBEsol": 0.43}, "parts_of_PBEsol's_change_eV": {"initial_state": 0.47, "final_state": -0.04}}, {"atom": "O231", "which": "4.6 Å from the defect's centre", "place": "3.6 Å into the amorphous Al₂O₃ from interface 1", "bonds_angstrom": {"Al165": 1.776, "Al163": 1.813, "Al155": 1.837}, "bond_angles_degrees": [112, 119, 129], "iao_charge": -0.9, "O 1s shift, eV": {"HSE06": 1.36, "r²SCAN": 1.38, "PBEsol": 1.3}, "parts_of_PBEsol's_shift_eV": {"initial_state": 0.27, "final_state": 1.03}, "change_eV": {"HSE06": 1.48, "r²SCAN": 1.46, "PBEsol": 1.4}, "parts_of_PBEsol's_change_eV": {"initial_state": 1.34, "final_state": 0.06}}, {"atom": "O206", "which": "3.0 Å from the defect's centre", "place": "3.4 Å into the amorphous Al₂O₃ from interface 2", "bonds_angstrom": {"Al177": 1.753, "Al160": 1.779, "Al174": 1.868}, "bond_angles_degrees": [87, 109, 137], "iao_charge": -0.9, "O 1s shift, eV": {"HSE06": 1.06, "r²SCAN": 1.09, "PBEsol": 1.03}, "parts_of_PBEsol's_shift_eV": {"initial_state": -0.06, "final_state": 1.09}, "change_eV": {"HSE06": 1.12, "r²SCAN": 1.1, "PBEsol": 1.05}, "parts_of_PBEsol's_change_eV": {"initial_state": 1.01, "final_state": 0.04}}, {"atom": "O262", "which": "2.6 Å from the defect's centre", "place": "4.7 Å into the amorphous Al₂O₃ from interface 1", "bonds_angstrom": {"Al155": 1.74, "Al162": 1.755, "Al164": 1.9}, "bond_angles_degrees": [92, 117, 130], "iao_charge": -0.91, "O 1s shift, eV": {"HSE06": 0.74, "r²SCAN": 0.77, "PBEsol": 0.73}, "parts_of_PBEsol's_shift_eV": {"initial_state": -0.4, "final_state": 1.13}, "change_eV": {"HSE06": 0.78, "r²SCAN": 0.76, "PBEsol": 0.73}, "parts_of_PBEsol's_change_eV": {"initial_state": 0.37, "final_state": 0.36}}], "near_atoms_angstrom": {"Al164": [2.28, -0.89, 0.23], "O249": [1.07, -2.3, -0.34], "O262": [2.26, 0.17, -1.35], "O259": [2.42, 0.76, 1.11], "Al155": [1.55, 1.73, -1.65], "O215": [1.09, 2.71, -0.28], "O206": [-1.97, -1.08, 2.0], "O263": [0.24, 1.48, -2.67], "O218": [0.72, 1.44, 2.72], "O205": [-3.17, 0.02, 0.01], "Al168": [1.62, 2.36, 1.43], "O257": [2.06, -1.48, 1.97], "O226": [-0.94, -1.96, -2.48], "Al177": [-2.98, 0.32, 1.72], "Al197": [0.59, -2.75, -2.05], "Al151": [2.06, 0.16, 2.82], "O227": [-2.2, 1.86, 1.99], "O231": [2.98, 2.56, -2.45]}, "PBEsol's initial-state changes of the near atoms' lines, with no hole, eV": {"Al164 2p": 0.54, "O249 1s": 0.6, "O262 1s": 0.37, "O259 1s": 0.51, "Al155 2p": 0.12, "O215 1s": 0.32, "O206 1s": 1.01, "O263 1s": -0.36, "O218 1s": 0.54, "O205 1s": 0.27, "Al168 2p": 0.29, "O257 1s": 0.33, "O226 1s": 0.18, "Al177 2p": 0.47, "Al197 2p": 0.62, "Al151 2p": 0.33, "O227 1s": 0.52}}, {"charge": "0", "net_spin_moment_mu_B": 0, "Fermi levels at which our DFT code's HSE06 has it lowest of the charges that stayed at the defect, in eV over the valence edge of β-Ga₂O₃ where that layer comes nearest, in a gap of 4.19 eV": "none", "place": "5.4 Å into the amorphous Al₂O₃ from interface 2", "new_bonds_angstrom": {"Al155–Al177": 2.63, "Al164–O262": 1.92, "Al186–O248": 1.94}, "broken_bonds_angstrom": {"Al173–O248": 2.63, "Al196–O262": 3.17}, "atoms_with_a_hole": [{"atom": "Al177", "which": "1.6 Å from the defect's centre", "place": "4.7 Å into the amorphous Al₂O₃ from interface 2", "bonds_angstrom": {"O205": 1.794, "O206": 1.801, "O227": 1.865, "Al155": 2.633}, "iao_charge": 0.88, "Al 2p shift, eV": {"HSE06": -1.18, "r²SCAN": -1.22, "PBEsol": -1.03}, "parts_of_PBEsol's_shift_eV": {"initial_state": -0.56, "final_state": -0.47}, "change_eV": {"HSE06": -1.3, "r²SCAN": -1.33, "PBEsol": -1.15}, "parts_of_PBEsol's_change_eV": {"initial_state": -0.65, "final_state": -0.5}}, {"atom": "O231", "which": "4.8 Å from the defect's centre", "place": "3.5 Å into the amorphous Al₂O₃ from interface 1", "bonds_angstrom": {"Al165": 1.756, "Al163": 1.758, "Al162": 2.081}, "bond_angles_degrees": [95, 115, 143], "iao_charge": -0.89, "O 1s shift, eV": {"HSE06": -0.2, "r²SCAN": -0.16, "PBEsol": -0.18}, "parts_of_PBEsol's_shift_eV": {"initial_state": -1.05, "final_state": 0.87}, "change_eV": {"HSE06": -0.08, "r²SCAN": -0.08, "PBEsol": -0.08}, "parts_of_PBEsol's_change_eV": {"initial_state": 0.03, "final_state": -0.11}}, {"atom": "O206", "which": "2.8 Å from the defect's centre", "place": "3.5 Å into the amorphous Al₂O₃ from interface 2", "bonds_angstrom": {"Al160": 1.742, "Al177": 1.801, "Al174": 1.932}, "bond_angles_degrees": [93, 122, 136], "iao_charge": -0.89, "O 1s shift, eV": {"HSE06": -0.35, "r²SCAN": -0.29, "PBEsol": -0.29}, "parts_of_PBEsol's_shift_eV": {"initial_state": -1.16, "final_state": 0.87}, "change_eV": {"HSE06": -0.29, "r²SCAN": -0.27, "PBEsol": -0.26}, "parts_of_PBEsol's_change_eV": {"initial_state": -0.08, "final_state": -0.18}}, {"atom": "O262", "which": "2.3 Å from the defect's centre", "place": "4.6 Å into the amorphous Al₂O₃ from interface 1", "bonds_angstrom": {"Al155": 1.785, "Al162": 1.856, "Al164": 1.925}, "bond_angles_degrees": [92, 104, 141], "iao_charge": -0.9, "O 1s shift, eV": {"HSE06": -0.58, "r²SCAN": -0.53, "PBEsol": -0.5}, "parts_of_PBEsol's_shift_eV": {"initial_state": -1.21, "final_state": 0.71}, "change_eV": {"HSE06": -0.54, "r²SCAN": -0.54, "PBEsol": -0.5}, "parts_of_PBEsol's_change_eV": {"initial_state": -0.43, "final_state": -0.07}}], "near_atoms_angstrom": {"Al155": [0.34, 1.11, -1.08], "Al177": [-1.4, 0.28, 0.71], "Al164": [2.11, -0.87, 0.15], "O262": [1.81, 0.16, -1.45], "O249": [0.98, -2.37, -0.33], "O259": [2.4, 0.78, 1.01], "O206": [-1.78, -1.02, 1.9], "O215": [0.85, 2.66, -0.33], "O205": [-2.96, -0.03, -0.13], "O263": [-0.46, 1.36, -2.63], "O227": [-1.83, 1.76, 1.76], "Al168": [1.6, 2.37, 1.36], "O257": [2.08, -1.47, 1.92], "O226": [-1.01, -1.88, -2.41], "O218": [0.85, 1.46, 2.77], "Al197": [0.52, -2.71, -2.05], "O220": [-2.03, -2.83, -0.01], "O231": [3.35, 2.26, -2.53]}, "PBEsol's initial-state changes of the near atoms' lines, with no hole, eV": {"Al155 2p": -0.48, "Al177 2p": -0.65, "Al164 2p": -0.36, "O262 1s": -0.43, "O249 1s": -0.1, "O259 1s": -0.1, "O206 1s": -0.08, "O215 1s": -0.47, "O205 1s": -0.47, "O263 1s": -0.07, "O227 1s": -0.54, "Al168 2p": -0.26, "O257 1s": -0.3, "O226 1s": -0.56, "O218 1s": -0.17, "Al197 2p": -0.13, "O220 1s": -0.56}}], "agreement_of_the_functionals_on_the_changes": {"margin": 0.1, "all methods": {"on_each_atom's_sign": {"agree": 7, "disagree": 0, "too_close_to_tell": 1}, "on_each_pair's_order": {"agree": 28, "disagree": 0}}, "r²SCAN against HSE06": {"on_each_atom's_sign": {"agree": 7, "disagree": 0, "too_close_to_tell": 1}, "on_each_pair's_order": {"agree": 28, "disagree": 0}, "mean_difference": -0.0075, "mean_absolute_difference_as_percent_of_the_mean_size": 2.0, "mean_absolute_difference_in_changes_between_atoms_as_percent_of_their_mean_size": 1.8}, "PBEsol against HSE06": {"on_each_atom's_sign": {"agree": 7, "disagree": 0, "too_close_to_tell": 1}, "on_each_pair's_order": {"agree": 28, "disagree": 0}, "mean_difference": -0.0025, "mean_absolute_difference_as_percent_of_the_mean_size": 7.6, "mean_absolute_difference_in_changes_between_atoms_as_percent_of_their_mean_size": 7.7}}, "median minutes for one hole on 32 CPUs, with each functional starting from the last one's orbitals": {"PBEsol": 4.6, "r²SCAN": 6.3, "HSE06": 35.6}, "run_times": ["single points of the ground state in VASP, in PBEsol, then r²SCAN, then HSE06, 3 runs (269 to 270 atoms): 3,445 to 5,207 s each on 32 vCPUs (AMD EPYC, Intel Xeon).", "single points with a core hole in VASP, in PBEsol, then r²SCAN, then HSE06, 21 runs (269 to 270 atoms): 2,154 to 3,610 s each on 32 vCPUs (AMD EPYC, Intel Xeon)."]}